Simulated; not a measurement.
{"formula": "Mo3Mn8Ir", "space_group": "P3m1", "property": "relaxed structure and formation energy", "method": {"name": "r²SCAN", "program": "dft", "known_error": "On magnetic metals in our tests, it missed measured formation enthalpies by 0.08 eV per atom and volumes by 2% on average. Its competing phases and elements may have used any of our builds. Put on one zero, their energies agreed within 0.13 meV per atom in nine of ten, but about one magnetic run in fifty ended in another state."}, "notes": ["A learned potential took the relaxation's first steps, and DFT finished it. No distortion of lower symmetry was looked for, except any that an order of spins or orbitals brings, so the crystal may be unstable against one.", "The values with spin–orbit coupling rest on a further run, with no atom moved and the spins started along c. All the others leave it out.", "The hull is built from a list of measured and predicted phases of these elements, in the same method. Most of those were relaxed by a learned potential and then loosely by DFT, which in a few left the potential's cell as it was.", "In our tests the cohesive energies of 22 transition metals missed by 0.4 eV per atom on average, and a compound carries its elements' errors in proportion.", "The states at the Fermi level are averaged over about 0.1 eV.", "A label such as Mo1 counts that element's sites, in the structure's order.", "The formation energy is relative to bcc Mo, antiferromagnetic δ-Mn (lower in r²SCAN than its usual form) and fcc Ir.", "Our list of phases has no other structure of this formula, so none was compared.", "r²SCAN can give a metal moments that are too large, or that the real one lacks, and can choose the wrong order."], "caution": "Some of these results are doubtful; see the notes after them.", "structure": {"cell": {"a": 4.834, "c": 7.817}, "sites": [["Mo", "1a", 0, 0, 0], ["Mo", "1a", 0, 0, 0.3515], ["Mo", "1b", "1/3", "2/3", 0.4961], ["Mn", "1c", "2/3", "1/3", 0.4253], ["Mn", "1c", "2/3", "1/3", 0.9259], ["Mn", "3d", 0.4933, 0.5067, 0.1754], ["Mn", "3d", 0.8401, 0.1599, 0.6768], ["Ir", "1b", "1/3", "2/3", 0.8577]], "relaxed_in": "r²SCAN", "before_relaxation": {"source": "a calculated one from the Alexandria database", "space_group": "P3m1", "cell": {"a": 4.69, "c": 7.721}, "sites": [["Mo", "1a", 0, 0, 0], ["Mo", "1a", 0, 0, 0.3713], ["Mo", "1b", "1/3", "2/3", 0.5084], ["Mn", "1c", "2/3", "1/3", 0.4364], ["Mn", "1c", "2/3", "1/3", 0.9379], ["Mn", "3d", 0.4934, 0.5066, 0.1876], ["Mn", "3d", 0.8397, 0.1603, 0.6882], ["Ir", "1b", "1/3", "2/3", 0.8689]]}}, "values": {"formation_energy_eV_per_atom": 0.043, "energy_above_hull_meV_per_atom": 164, "cohesive_energy_eV_per_atom": 4.11, "band_gap_eV": 0.0, "states_at_fermi_level_per_eV_per_atom": 0.81, "unenhanced_sommerfeld_coefficient_mJ_per_K2_per_mol_of_atoms": 1.91, "density_g_per_cm3": 9.65, "volume_Å3_per_atom": 13.18, "magnetic_order": "antiferromagnetic", "kind_of_order_is_decided_in_this_method": true, "net_moment_μB_per_formula_unit": 0.0, "formation_energy_with_spin_orbit_eV_per_atom": 0.041, "band_gap_with_spin_orbit_eV": 0.0, "states_at_fermi_level_with_spin_orbit_per_eV_per_atom": 0.82, "dimensions_of_bonding": 3, "is_polar": true, "nearest_neighbours_Å": {"Mn–Mn": 2.32, "Mo–Mo": 2.75, "Mo–Mn": 2.78, "Mn–Ir": 2.8}, "neighbours": {"Mo1": "1 Mo at 2.75 Å, 12 Mn (6 at 2.78, 3 at 2.85 and 3 at 2.86 Å) and 3 Ir at 3.00 Å", "Mo2": "4 Mo (1 at 2.75 and 3 at 3.01 Å) and 12 Mn (6 at 2.78, 3 at 2.85 and 3 at 2.87 Å)", "Mo3": "12 Mn (6 at 2.80, 3 at 2.84 and 3 at 2.85 Å), 1 Ir at 2.83 Å and 3 Mo at 3.01 Å", "Mn1": "6 Mn (3 at 2.43 and 3 at 2.44 Å) and 6 Mo at 2.85 Å [icosahedron]", "Mn2": "6 Mn at 2.43 Å, 3 Ir at 2.84 Å and 3 Mo at 2.85 Å [icosahedron]", "Mn3": "6 Mn (2 at 2.32, 2 at 2.43 and 2 at 2.51 Å), 5 Mo (4 at 2.78 and 1 at 2.84 Å) and 1 Ir at 2.82 Å [icosahedron]", "Mn4": "6 Mn at 2.32 to 2.52 Å, 4 Mo (2 at 2.80, 1 at 2.86 and 1 at 2.87 Å) and 2 Ir at 2.80 Å [icosahedron]", "Ir": "12 Mn (6 at 2.80, 3 at 2.82 and 3 at 2.84 Å) and 4 Mo (1 at 2.83 and 3 at 3.00 Å)"}, "lowest_mixture_of_other_formulas": [{"formula": "Mn", "share_of_atoms": 0.417}, {"formula": "Mn3Ir", "space_group": "Pm-3m", "share_of_atoms": 0.333, "formation_energy_eV_per_atom": -0.363, "structure_is_by_analogy": true}, {"formula": "Mo", "share_of_atoms": 0.25}], "energy_above_that_mixture_meV_per_atom": 164}, "notes_on_the_results": {"notes": ["The relaxed crystal is itself among the listed phases, one from Alexandria.", "A non-collinear magnetic order, of which none was calculated, is likely to be lower.", "In its magnetic order, a distortion strains the crystal by up to 0.3% and shifts atoms by up to 0.05 Å, which is averaged out in the structure that is given."]}, "run_times": {"relaxation_and_ground_state": ["The learned potential PET-OMat, first guess at the structure, which DFT may not use (12 atoms): 8 s on 4 vCPUs (AMD EPYC).", "r²SCAN single point, 2 runs (12 atoms, spin-polarised): 91 s (288 k-points, light settings) and 3.1 min (75 k-points) on 4 vCPUs (AMD EPYC).", "r²SCAN single point (12 atoms, 320 k-points, spin-polarised, light settings): 2.2 min on 16 vCPUs (AMD EPYC).", "r²SCAN relaxation, 8 runs (spin-polarised): from 31 s (12 atoms, 288 k-points, 6 steps) to 2.0 min (24 atoms, 128 k-points, 7 steps) on 16 vCPUs (AMD EPYC), summing to 7.6 min.", "r²SCAN single point, 23 runs (12 atoms, light settings): from 15 s (320 k-points) to 48 s (288 k-points, spin-polarised) on 4 vCPUs (AMD EPYC), summing to 12 min.", "r²SCAN single point, 48 runs (spin-polarised): from 16 s (12 atoms, 8×8×8 k-mesh, light settings) to 94 s (24 atoms, 256 k-points, light settings) on 16 vCPUs (AMD EPYC), summing to 33 min.", "r²SCAN single point, with its SCF unconverged (12 atoms, 320 k-points, spin-polarised, light settings): 6.0 min on 4 vCPUs (AMD EPYC).", "r²SCAN single point with band energies (24 atoms, 294 k-points, bands at 213 k-points, spin-polarised): 3.3 min on 16 vCPUs (AMD EPYC).", "r²SCAN single point with density of states (24 atoms, 72 k-points, 576-point k-mesh for the density of states, spin-polarised): 89 s on 16 vCPUs (AMD EPYC).", "r²SCAN+SOC single point with density of states (24 atoms, 72 k-points, 576-point k-mesh for the density of states): 5.9 min on 16 vCPUs (AMD EPYC).", "Together these used 16 vCPU-hours."]}}